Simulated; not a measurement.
{"formula": "Ac4AlTe3", "space_group": "Pm-3m", "property": "orbital make-up of the electronic states", "method": {"name": "r²SCAN+rVV10, with Löwdin's projections of the states", "program": "our DFT code", "known_error": "In our tests on 61 crystals, our DFT code and VASP agreed within 0.05 eV on a centre and 1 point on a share nine times in ten, but another choice of orbitals often changes a share by 10 to 60% of itself, and typically moves a centre by 0.1 eV, or by 0.3 for an early metal's d and 0.7 for a metal's p."}, "notes": ["Our DFT code projects the states on free atoms' orbitals, made orthogonal by Löwdin's method, and our own script averages over energy, so counts and shares are approximate.", "A shell's centre is the mean energy of the middle 80% of its filled states, over all its element's atoms, and its marks are the means around their 10% and 90% points. Its count includes its share of the bonds, so a formally empty shell has one too.", "Energies are from the Fermi level, and states are counted down to −12 eV, or −17 for Al 3p, Ac 6d, Te 5s and Te 5p. A shell may have gaps between its marks, so its centre is a mean and needn't be a level. Weight in a distant band can pull a mark far out, and the centre too.", "Densities of states are of both spins, and are converged to about 5%, except beside narrow peaks and in dips. Those at the Fermi level are averaged over about 0.1 eV, so beside a steep edge they take in its tail.", "The rest of the states lies in shells that aren't named, such as most elements' outer s, or in no orbital, as between the atoms. Most metals' empty p shells aren't projected on, so their neighbours' counts and shares take in part of that weight.", "The d shell of Ac is wide enough to take in part of the neighbours' states, so its weight in the filled states and at the Fermi level can be too high.", "The f shell of Ac is empty in the free atom, so its count is mixed in from other states, and its weight in the filled states and at the Fermi level depends much on the projection.", "These states are calculated without spin–orbit coupling, which would split Te 5p."], "values": {"filled_shells": {"Al 3p": {"electrons_per_atom": 2.3, "centre_eV": -1.02, "lower_mark_eV": null, "upper_mark_eV": -0.5}, "Ac 6d": {"electrons_per_atom": 2.2, "centre_eV": null, "lower_mark_eV": null, "upper_mark_eV": -0.5}, "Ac 5f": {"electrons_per_atom": 0.3, "centre_eV": -3.1, "lower_mark_eV": -6.9, "upper_mark_eV": -0.5}, "Te 5s": {"electrons_per_atom": 1.5, "centre_eV": -12.11, "lower_mark_eV": -12.8, "upper_mark_eV": -11.8}, "Te 5p": {"electrons_per_atom": 4.3, "centre_eV": -3.92, "lower_mark_eV": -4.9, "upper_mark_eV": -3.3}}, "states_at_the_fermi_level_per_eV_per_atom": 0.28, "mean_states_per_eV_per_atom_in_ranges_from_the_fermi_level": {"−1.5 to 0 eV": 0.58, "−0.3 to 0 eV": 0.29, "0 to 0.3 eV": 0.51, "0 to 1.5 eV": 0.63}, "shares_at_the_fermi_level_percent": {"Ac 6d": 71, "Ac 5f": 11, "Al 3p": 9, "Te 5p": 4, "the rest": 5}, "states_at_the_fermi_level_per_eV_per_atom_of_its_element": {"Al 3p": 0.21, "Ac 6d": 0.39, "Ac 5f": 0.059, "Te 5s": 0.002, "Te 5p": 0.031}}, "structure": {"cell": {"a": 6.684}, "sites": [["Al", "1a", 0, 0, 0], ["Ac", "1b", 0.5, 0.5, 0.5], ["Ac", "3d", 0.5, 0, 0], ["Te", "3c", 0, 0.5, 0.5]], "relaxed_in": "r²SCAN+rVV10", "starting_structure": "a calculated one from the Alexandria database"}, "ground_state": {"method": "r²SCAN+rVV10", "program": "our DFT code", "energy_above_hull_meV_per_atom": 20, "magnetic_order": "none"}, "notes_on_the_results": {"notes": ["Part of Ac 6d lies far down, among the s bands, which pull its lower mark down to −8.4 eV, and can pull its centre too, which comes out at −2.68 eV, so neither is given as a value.", "Part of Al 3p lies far down, among the s bands, which pull its lower mark down to −6.5 eV, so that isn't given as a value.", "Within 1.5 eV of the Fermi level the density of states, per eV and atom and averaged over about 0.1 eV, is highest (1.09) at −0.75 eV. It stays above half of that from −1.28 to −0.53 eV. Unaveraged, it is under 0.002, as in a gap or a very light band, from about −2.89 to −1.34 eV."]}, "run_times": {"this_property": ["Our DFT code, r²SCAN+rVV10 single point with density of states (8 atoms, 6×6×6 k-mesh, 10×10×10 k-mesh for the density of states): 25 s on 16 vCPUs (Intel Xeon)."]}}